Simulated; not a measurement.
{"formula": "Cd2Sn2SbP3", "space_group": "C2", "property": "point defect", "of": {"defect": "Al on Sn's site"}, "method": {"name": "HSE06 supercell at one k-point, with the atoms held where r²SCAN+rVV10 left them after a search in PBEsol, and corrected for its size", "program": "VASP 6.6.1, with our DFT code for the band gap and the permittivities, and pydefect 0.10.1 for the correction"}, "notes": ["Only the nearest neighbours are listed, so longer bonds may be left out.", "A shallow level's depth isn't the hybrid's own, since the model takes its mass and permittivity from the study in r²SCAN."], "caution": "Some of these results are doubtful; see the notes after them.", "values": {"host_band_gap_eV": 0.8, "stable_charges": [0, -1], "transition_levels": [{"charges": "0/-1", "above_valence_band_eV": 0.03, "below_conduction_band_eV": 0.78, "kind": "shallow acceptor"}]}, "structure": {"cell": {"a": 13.273, "b": 6.029, "c": 6.097, "beta": 116.65}, "sites": [["Cd", "4c", 0.1358, 0, 0.8632], ["Sn", "4c", 0.1286, 0.5332, 0.3909], ["Sb", "2a", 0, 0.2603, 0], ["P", "2b", 0, 0.7672, 0.5], ["P", "4c", 0.2505, 0.2739, 0.7393]], "relaxed_in": "r²SCAN+rVV10", "starting_structure": "a calculated one from the Open Quantum Materials Database"}, "ground_state": {"method": "r²SCAN+rVV10", "program": "our DFT code", "energy_above_hull_meV_per_atom": 25, "magnetic_order": "none"}, "notes_on_the_results": {"notes": ["Charges from +1 to −1 were calculated, in a supercell of 48 atoms whose images lie 11.3 Å apart. There, at one mean-value k-point, away from Γ, VASP relaxed ten defect structures with PBEsol, and then, with r²SCAN+rVV10, the best at each charge that the defect held. A relaxation stops, often at its first step in the second functional, once it is predicted to gain under 4 meV more in the first or 8 meV in the second, and that gain is counted. One that runs out of steps may have up to 50 meV left. The size correction (after Kumagai and Oba) uses a static permittivity of 13.3 to 14.7 by axis, from our DFT code's perturbation theory with r²SCAN. That functional gives this crystal a direct gap of only 0.48 eV, so the permittivity is a rough one, from a coarse k-mesh that avoids the points of high symmetry.", "VASP then ran HSE06 on two of the defect's structures and on the perfect cell, with the atoms held. Those are the states that were stable in r²SCAN or might become so, and the hybrid hasn't tested any other charge. The valence-band top is the perfect cell's highest level, moved by r²SCAN's step from its k-point to the true top, and the gap of 0.8 eV is HSE06's by our DFT code. These values leave out spin–orbit coupling, which narrows the ground state's gap by 0.05 eV.", "As the Fermi level rises through the gap, the defect's charge goes from 0 to −1. (0/−1) is shallow: no deeper state of its hole was found, and a hydrogen-like model with a calculated band mass of 0.38 free-electron masses binds it by roughly 0.026 eV. No positive state was found to be stable in the gap.", "Counting from the valence-band top, the study from r²SCAN+rVV10's energies, in the same gap, has (0/−1) shallow, about 0.026 eV from the valence-band top by a hydrogen-like model.", "At a charge of −1, it has 3 P at 2.36 to 2.39 Å and 1 Sb at 2.64 Å, where Sn had 3 P at 2.54 Å and 1 Sb at 2.77 Å.", "In HSE06 some of the charge is in a band at a charge of 0, so that state is left out.", "These further numbers aren't settled. A state at a charge of 0 isn't counted, since some of the charge is in a band. If it is counted, then by HSE06's own states, at 0 and −1, (0/−1) lies 0.05 eV above the valence-band top. The energy of so spread a hole depends on the cell. At its one k-point, the perfect crystal's highest filled level lies 0.19 eV below the valence-band top, and the hole gains up to 0.10 eV by exchange with itself.", "The remaining notes are on the crystal's structure and ground state.", "In r²SCAN+rVV10, a gap as narrow as this crystal's is often half the real one, or less."], "on_the_method": {"known_error": "Only two deep acceptors' levels were checked, which were 0.06 and 0.13 eV deeper than measured."}}, "run_times": {"this_property": ["Our DFT code, r²SCAN single point, 2 runs (8 atoms): 21 s (50 k-points) and 29 s (200 k-points) on 4 vCPUs.", "Our DFT code, r²SCAN single point with band energies, 2 runs (8 atoms, 120 k-points): 11 s (bands at 5 k-points) and 71 s (bands at 180 k-points) on 4 vCPUs.", "Our DFT code, HSE06 single point with band energies (8 atoms, 75 k-points, bands at 1 k-point): 83 s on 16 vCPUs (AMD EPYC).", "Our DFT code, r²SCAN single point with band energies (8 atoms, 5×5×5 k-mesh, bands at 4 k-points): 10 s on 4 vCPUs (AMD EPYC 9R45).", "Our DFT code, r²SCAN DFPT permittivity and Born charges with their ground state (8 atoms, 48 k-points): 8.2 min on 4 vCPUs (Intel Xeon Platinum 8488C).", "Our DFT code, r²SCAN DFPT Γ-point phonons with their ground state (8 atoms, 48 k-points): 40 min on 4 vCPUs (Intel Xeon 6975P-C).", "pydefect, finite-size charge corrections, 10 runs: 2 s each on 4 vCPUs (AMD EPYC), summing to 20 s.", "Its runs, timed or not, include those on the perfect crystal, and the semilocal search for the defect's structures."]}}